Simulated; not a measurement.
{"formula": "SrIr2Zn3", "space_group": "Cmcm", "property": "Mössbauer parameters", "of": {"nucleus": "193Ir"}, "method": {"name": "r²SCAN", "program": "dft", "known_error": "These runs use's own PAW data, which differ from the ground state's."}, "notes": ["Spin–orbit coupling is left out, which can move the gradients at and beside Ir. In our tests it moved some heavy elements' by next to nothing, and Bi's in Bi₂Se₃ by over half."], "structure": {"cell": {"a": 9.743, "b": 8.091, "c": 5.654}, "sites": [["Sr", "4c", 0, 0.1597, 0.25], ["Ir", "8e", 0.2866, 0, 0], ["Zn", "4c", 0, 0.5452, 0.25], ["Zn", "8g", 0.1985, 0.7659, 0.25]], "relaxed_in": "r²SCAN", "starting_structure": "a calculated one from the Open Quantum Materials Database"}, "values": {"sites": {"Ir": {"isomer_shift_mm_per_s": -0.03, "quadrupole_splitting_mm_per_s": -5.92, "Vzz_1e21_V_per_m2": -37.8, "asymmetry": 0.3, "Vzz_axis": "along c"}}}, "ground_state": {"method": "r²SCAN", "program": "dft", "energy_above_hull_meV_per_atom": 8, "magnetic_order": "none"}, "notes_on_the_results": {"notes": ["The parameters are for atoms at rest. Velocities are for the γ ray of 73 keV. The splitting has the sign of eQVzz, for the ground level's tabulated quadrupole moment Q of +751 mb (Stone, IAEA, INDC(NDS)-0833, 2021).", "By Löwdin's projections in the DFT code, Ir's d orbitals hold 8.47 electrons, and dxy + dx²−y² − (dxz + dyz)/2 − dz² is +0.17, with z along the axis of Vzz. These counts move charge from anions to cations, so they compare only between sites with like neighbours, and to about 0.03 electron. A positive imbalance makes Vzz more positive, but uneven p orbitals, which aren't counted, often outweigh it.", "The isomer shift is against Ir metal, from the density at the nucleus by a straight line that is fitted to the measured shifts of 7 sites. So few sites make the known error itself unsure, and five of them are complex ions, which we calculated in salts of our own choice.", "The remaining notes are on the crystal's structure and ground state.", "The crystal lies 8 meV per atom above another structure of this formula, one built by analogy with a form of LaIr₂Zn₃, in space group P6/mmm."]}, "run_times": {"this_property": ["r²SCAN single point with electric field gradients (12 atoms, 900 k-points): 88 s on 4 vCPUs (Intel Xeon).", "r²SCAN single point with electric field gradients on a coarser k-mesh as a check (12 atoms, 420 k-points): 57 s on 4 vCPUs (Intel Xeon).", "r²SCAN single point (12 atoms, 420 k-points): 14 s on 16 vCPUs (AMD EPYC).", "Together these used 13 vCPU-minutes."]}}